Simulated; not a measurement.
{"formula": "CuAlP2S6", "space_group": "R3", "property": "infrared spectrum", "method": {"name": "r²SCAN+rVV10, from the harmonic vibrations at Γ and the Born charges, with the response to a field in r²SCAN", "program": "dft", "known_error": "In our tests of r²SCAN on 200 measured infrared and Raman lines of 41 crystals, half of the frequencies were within 1.6% and nine in ten within 7%, soft ones worst, but no intensity was compared with a measurement."}, "notes": ["By symmetry, the optical modes are 9A + 9E, seen in both Raman and infrared spectra.", "Only a few kinds of bond are examined in naming a mode's motion, so it may also stretch others.", "The lines are at their harmonic, transverse frequencies. Stability away from Γ wasn't calculated. Intensities are areas, averaged over directions and for a mole of the formula as it's written. A relative one has the largest as 100. Brackets give the direction of the field that is absorbed. Only the main shares of the kinetic energy are given.", "The remaining notes are on the crystal's structure and ground state.", "r²SCAN+rVV10 puts Cu's and Ag's filled d levels too high, so such a compound's gap is typically 0.6 to 1.1 eV too narrow, and can close."], "caution": "Some of these results are doubtful; see the notes after them.", "structure": {"cell": {"a": 5.952, "c": 19.341}, "sites": [["Cu", "3a", 0, 0, 0], ["Al", "3a", 0, 0, 0.4106], ["P", "3a", 0, 0, 0.6802], ["P", "3a", 0, 0, 0.793], ["S", "9b", 0.0055, 0.3501, 0.1514], ["S", "9b", 0.0191, 0.6426, 0.9856]], "relaxed_in": "r²SCAN+rVV10", "starting_structure": "a calculated one, made by putting other elements into a structure from the Materials Project or the Crystallography Open Database and relaxing it with the learned potential PET-OMat"}, "values": {"infrared_active_lines": 18, "strongest_line_cm-1": 311, "its_intensity_km_per_mol": 896, "total_intensity_km_per_mol": 3238, "highest_polar_longitudinal_frequency_cm-1": 591, "lines": [{"frequency_cm-1": 64, "symmetry": "A (∥ c)", "relative_intensity": 0, "raman_active": true, "kinetic_energy": "Cu 80%"}, {"frequency_cm-1": 87, "symmetry": "E (⊥ c)", "relative_intensity": 0, "raman_active": true, "kinetic_energy": "S 64%, Cu 25%"}, {"frequency_cm-1": 147, "symmetry": "A (∥ c)", "relative_intensity": 0, "raman_active": true, "kinetic_energy": "S 88%"}, {"frequency_cm-1": 148, "symmetry": "E (⊥ c)", "relative_intensity": 18, "raman_active": true, "kinetic_energy": "S 80%"}, {"frequency_cm-1": 194, "symmetry": "E (⊥ c)", "relative_intensity": 5, "raman_active": true, "kinetic_energy": "S 72%, Cu 22%"}, {"frequency_cm-1": 198, "symmetry": "A (∥ c)", "relative_intensity": 0, "raman_active": true, "kinetic_energy": "P 44%, S 29%, Al 27%"}, {"frequency_cm-1": 217, "symmetry": "E (⊥ c)", "relative_intensity": 7, "raman_active": true, "kinetic_energy": "S 64%, Al 16%"}, {"frequency_cm-1": 246, "symmetry": "E (⊥ c)", "relative_intensity": 26, "raman_active": true, "kinetic_energy": "S 47%, Al 30%, P 19%"}, {"frequency_cm-1": 258, "symmetry": "A (∥ c)", "relative_intensity": 0, "raman_active": true, "kinetic_energy": "S 94%"}, {"frequency_cm-1": 294, "symmetry": "A (∥ c)", "relative_intensity": 0, "raman_active": true, "kinetic_energy": "S 98%"}, {"frequency_cm-1": 311, "symmetry": "E (⊥ c)", "relative_intensity": 100, "raman_active": true, "kinetic_energy": "S 62%, Al 33%"}, {"frequency_cm-1": 337, "symmetry": "E (⊥ c)", "relative_intensity": 22, "raman_active": true, "kinetic_energy": "S 77%"}, {"frequency_cm-1": 365, "symmetry": "A (∥ c)", "relative_intensity": 8, "raman_active": true, "kinetic_energy": "S 71%, Al 22%"}, {"frequency_cm-1": 393, "symmetry": "A (∥ c)", "relative_intensity": 8, "raman_active": true, "kinetic_energy": "S 73%, Al 19%"}, {"frequency_cm-1": 455, "symmetry": "A (∥ c)", "relative_intensity": 17, "raman_active": true, "kinetic_energy": "S 62%, P 28%"}, {"frequency_cm-1": 541, "symmetry": "E (⊥ c)", "relative_intensity": 67, "raman_active": true, "kinetic_energy": "P 61%, S 39%", "motion": "stretches P–S"}, {"frequency_cm-1": 566, "symmetry": "A (∥ c)", "relative_intensity": 0, "raman_active": true, "kinetic_energy": "P 83%, S 17%"}, {"frequency_cm-1": 575, "symmetry": "E (⊥ c)", "relative_intensity": 83, "raman_active": true, "kinetic_energy": "P 60%, S 39%", "motion": "stretches P–S"}]}, "ground_state": {"method": "r²SCAN+rVV10", "program": "dft", "energy_above_hull_meV_per_atom": 3, "magnetic_order": "none"}, "notes_on_the_results": {"notes": ["The second strongest line, at 575 cm⁻¹, is 83% as strong as the strongest, so a small error could make them change places.", "The Born charges, as means over directions and each element's atoms, are 0.37 for Cu, 3.07 for Al, 2.13 for P and −1.28 for S. A line's dipole needn't follow from the mean Born charges, since their principal values run from 2.04 to 3.58 for Al, from 0.91 to 2.77 for P and from −2.27 to −0.51 for S."]}, "run_times": {"this_property": ["r²SCAN+rVV10 finite-difference Γ-point phonons with their ground state (10 atoms, 81 k-points): 3.0 min on 4 vCPUs (Intel Xeon 6975P-C).", "r²SCAN DFPT permittivity and Born charges with their ground state (10 atoms, 81 k-points, further k-points of its own for the field's response): 29 s on 4 vCPUs (Intel Xeon 6975P-C).", "Together these used 14 vCPU-minutes."]}}